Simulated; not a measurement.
{"step": "CH3NH2* → CH2NH2* + H*", "face": "Rh(111)", "about": "Part of a network of reactions for the thermal atomic layer deposition of Rh on itself. The slab was cut from the crystal at rev-vdW-DF2's lattice (a = 3.811 Å), and is 6.6 Å thick, with its lowest 50% of atoms held. In rev-vdW-DF2's tests of this slab with Cl, CO and an adatom, a finer k-mesh than the energies' moved an energy of adsorption by up to 0.01 eV (0.6%), a wider cell (where the site was the same) by 0.04 eV (2.1%), and more held layers by 0.06 eV (3.0%), where the percentages are of those energies' mean size. The clean slab has no moment in rev-vdW-DF2, but r²SCAN+rVV10 has a magnetic state that is 3 meV an atom lower, which isn't used.", "method": "Plane-wave PAW DFT in our DFT code. rev-vdW-DF2 made the structures and vibrations, from starts that learned potentials proposed, and r²SCAN+rVV10, optB88-vdW and RPBE are single points on those structures. optB88-vdW is close kin to rev-vdW-DF2, so their agreement shows little, and RPBE has no dispersion, so it binds large fragments too weakly. A star marks what is adsorbed. Each fragment is alone in its cell on a clean face, where a film that grows is crowded and rough. Energies are electronic, with no zero-point energy unless they say so. The slab is Rh64, with its lowest 32 atoms held, in a cell of 1.01 nm² by 25 Å, with a dipole correction. Its k-mesh is 2×2 shifted for structures and 3×3 shifted for energies, which are extrapolated from a Gaussian smearing of 0.2 eV. Each energy had a search for lower electronic states. rev-vdW-DF2's also tested for a magnet, and the other methods have spin only where it found one. Wavenumbers are with the slab held still, so by the reduced mass the stretch of a bond to one of its atoms is too low, by up to about half where that atom is much the lighter. Reactants and products are each at their lowest found, and apart, from runs that aren't among those timed here. Free molecules and solids were relaxed in rev-vdW-DF2 too, in cells and meshes of their own, and each method has one cutoff for them and the slab. Atoms count as bonded within 1.22 times the sum of their covalent radii plus 0.1 Å, and hollows of different stacking aren't told apart.", "search": "The learned potential PET-MAD began 18 scans and 40 guesses with the bonds half made, and refined the lowest, which it also tried at 24 other places. Another learned potential climbed from 32 copies of the lowest tops. DFT tried 1 of the lowest paths, and a lower one may exist. Moves between sites and conformers are taken to be faster than the step. One calculator jumped between all these structures, which is the likely cause of any warning on its trajectory's energy.", "known_errors": ["Against 15 barriers of small molecules on Ru, Rh, Ir and NiAl, derived from measurements (three are those of functionals that match molecular beams, one of them RPBE), the mean absolute error was 0.41 eV (46% of the mean size) in rev-vdW-DF2, 0.50 (55%) in r²SCAN+rVV10, 0.35 (39%) in optB88-vdW and 0.16 (18%) in RPBE. On average rev-vdW-DF2 put the 7 from the gas 0.56 eV (77%) too low, the 5 splittings on the surface 0.29 eV (31%) too low and the 3 recombinations 0.28 eV (22%) too high. In rev-vdW-DF2, 29 differences between them of over 0.2 eV (0.87 on average) were 58% off, and 86% had the right sign. So rev-vdW-DF2 missed our pass mark (0.2 eV and 25%, with differences under 50% off and 85% right in sign). RPBE met it. Trends between faces are barely tested. No measured case had a halogen, a precursor or a large ligand, or was on Mo or a silicide.", "A random 162 steps were searched again on PET-MAD alone, about three times as hard and from another seed. In rev-vdW-DF2 its top was over 0.1 eV lower (about 14% of a typical barrier) in 24, and that much higher in 11. Only 10 of the lower ones were converged saddles that lead to the products, and those were at most 0.5 eV lower.", "As a test of the program alone, VASP made r²SCAN+rVV10 single points on the same structures for 1099 steps of smaller fragments without spin. Its barriers differed from our DFT code's by a mean 0.004 eV (0.6% of their mean size), and by at most 0.03."], "outcome": "The top is a saddle that was converged on DFT's forces, with a negative curvature along its mode. DFT relaxations from its two sides gave the structures before and after it. Those could stop at 0.05 eV/Å, so either may be a shelf and no true minimum.", "top_above_the_reactants_eV": {"rev-vdW-DF2": 0.75, "r²SCAN+rVV10": 0.72, "optB88-vdW": 0.86, "RPBE": 0.97, "range": "0.25 eV, 30% of their mean size (0.14 eV without RPBE)"}, "top_above_the_free_molecule_eV": {"rev-vdW-DF2": -0.59, "r²SCAN+rVV10": -0.78, "optB88-vdW": -0.49, "RPBE": 0.38, "range": "1.16 eV, 207% of their mean size (0.29 eV without RPBE)", "signs": "differ, but only by RPBE's"}, "reaction_energy_eV": {"rev-vdW-DF2": -0.1, "r²SCAN+rVV10": -0.18, "optB88-vdW": -0.01, "RPBE": 0.13, "range": "0.31 eV, 295% of their mean size (0.17 eV without RPBE)", "signs": "differ, but only by RPBE's"}, "rates": {"about": "By transition-state theory, at kT/h over the highest in free energy of the top and the two sides, with no tunnelling, diffusion or count of equivalent paths. Where two fragments meet, a constant is per site, and is to be multiplied by both coverages. The adsorbate's atoms vibrate harmonically on a rigid slab, with imaginary modes and those under 50 cm⁻¹ raised to that, which understates the entropy of what is loosely bound.", "°C": [200, 300, 400], "forward": {"rev-vdW-DF2_zero_point_change_to_the_top_eV": -0.17, "rev-vdW-DF2_prefactor_over_the_top_at_300_°C_per_s": "1.1e+12", "log10_rate_constant_per_s": {"rev-vdW-DF2": [5.8, 6.9, 7.7], "r²SCAN+rVV10": [6.1, 7.2, 7.9], "optB88-vdW": [4.6, 5.9, 6.9], "RPBE": [3.4, 5.0, 6.1], "range": [2.7, 2.2, 1.8], "range_without_RPBE": [1.5, 1.3, 1.0]}}, "backward": {"rev-vdW-DF2_zero_point_change_to_the_top_eV": -0.02, "rev-vdW-DF2_prefactor_over_the_top_at_300_°C_per_s": "1.2e+13", "log10_rate_constant_per_s": {"rev-vdW-DF2": [4.1, 5.7, 6.9], "r²SCAN+rVV10": [3.6, 5.3, 6.5], "optB88-vdW": [3.9, 5.5, 6.7], "RPBE": [4.2, 5.8, 6.9], "range": [0.6, 0.5, 0.4], "range_without_RPBE": [0.5, 0.4, 0.4]}}, "from_the_gas": {"about": "Of an ideal gas that is trapped at every collision, and then either leaves or takes this step, on 15 sites a nm².", "collisions_per_site_and_s_at_10_Pa": [14000.0, 13000.0, 12000.0], "log10_chance_per_collision": {"rev-vdW-DF2": [0.0, 0.0, -0.1], "r²SCAN+rVV10": [0.0, 0.0, 0.0], "optB88-vdW": [0.0, -0.1, -0.3], "RPBE": [-7.8, -7.1, -6.6], "range": [7.8, 7.1, 6.6], "range_without_RPBE": [0.0, 0.1, 0.3]}}}, "in_rev-vdW-DF2": {"apart": {"CH3NH2*": "N to 1 Rh", "CH2NH2*": "C to 1 Rh; N to 1 Rh", "H*": "H to 3 Rh"}, "along_the_path": {"before": {"eV_against_the_top_on_the_structures_mesh": -0.74, "parting_C1–H2_Å": 1.1, "bonded": "N to 1 Rh"}, "top": {"eV_against_the_top_on_the_structures_mesh": 0.0, "parting_C1–H2_Å": 1.48, "bonded": "C to 1 Rh; H to 1 Rh; N to 1 Rh"}, "after": {"eV_against_the_top_on_the_structures_mesh": -0.71, "parting_C1–H2_Å": 2.51, "bonded": "C to 1 Rh; H to 3 Rh; N to 1 Rh"}}, "at_the_top": {"bonds_to_the_slab_Å": {"C1–Rh(s)": [2.24], "H2–Rh(s)": [1.65], "N5–Rh(s)": [2.14]}, "own_bonds_Å": {"C1–H3": 1.1, "C1–H4": 1.1, "C1–N5": 1.47, "N5–H6": 1.02, "N5–H7": 1.02}, "bader_charge_e": 0.14, "bader_charges_e": {"C1": 0.17, "H2": 0.03, "H3": 0.05, "H4": 0.07, "N5": -0.96, "H6": 0.39, "H7": 0.39}, "work_function_eV": {"clean": 5.43, "with_it": 4.32}, "d_band_centre_of_the_bonded_atoms_when_clean_eV": -1.77, "largest_move_of_a_slab_atom_Å": 0.13, "wavenumbers_cm-1": "938i 116 131 169 341 382 518 579 745 925 993 1006 1145 1260 1393 1550 1770 2952 3019 3334 3417", "structure_Å": "C1 0.00 0.00 2.26; H2 1.18 0.06 1.37; H3 0.74 0.01 3.08; H4 -0.70 -0.83 2.42; N5 -0.72 1.28 2.15; H6 -0.19 2.06 2.56; H7 -1.65 1.24 2.58; Rh(s) 0.34 -0.62 0.13; Rh(s) -1.00 1.71 0.08"}}, "notes": ["No barrier was sought between the gas and its adsorbed state."], "run_times": ["a search for a fragment's poses with the learned potential PET-MAD (71 atoms): 203 s on 16 vCPUs (AMD EPYC).", "a search for a step's saddles with the learned potential PET-MAD (71 atoms): 768 s on 16 vCPUs (AMD EPYC).", "rev-vdW-DF2 search for a saddle and its ends in our DFT code, with the learned potential PET-MAD choosing the steps (71 atoms): 351 s on 16 vCPUs (AMD EPYC).", "rev-vdW-DF2 relaxation of a slab in our DFT code (64 atoms): 27 s on 16 vCPUs (AMD EPYC).", "rev-vdW-DF2 single point on a slab in our DFT code, with a search for lower electronic states, 3 runs (64 to 71 atoms): 18 to 336 s each on 16 vCPUs (AMD EPYC).", "r²SCAN+rVV10 single point on a slab in our DFT code, with a search for lower electronic states, 2 runs (64 to 71 atoms): 101 to 209 s each on 16 vCPUs (AMD EPYC).", "optB88-vdW single point on a slab in our DFT code, with a search for lower electronic states, 2 runs (64 to 71 atoms): 40 to 59 s each on 16 vCPUs (AMD EPYC).", "RPBE single point on a slab in our DFT code, with a search for lower electronic states, 2 runs (64 to 71 atoms): 29 to 55 s each on 16 vCPUs (AMD EPYC).", "searches for saddles and their ends with a learned potential, and not DFT (71 atoms): 8 s on one shared H100.", "rev-vdW-DF2 force constants of an adsorbate by finite differences in our DFT code, 2 runs (71 atoms): 364 to 490 s each on 16 vCPUs (AMD EPYC)."]}